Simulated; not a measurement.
{"formula": "UN", "space_group": "Fm-3m", "property": "relaxed structure and ground state", "method": {"name": "PBE", "program": "dft", "in_general": "The crystal is relaxed with density functional theory in a plane-wave PAW code, using PBE, a GGA functional, with spin. DFT starts from a learned potential's guess (PET-MAD or PET-OMat) where that lies near the starting structure, and from the starting structure too where the guess goes far. A few collinear magnetic orders are tried wherever a moment survives, and the relaxation keeps the starting symmetry unless such an order lowers it. All this is at 0 K, for perfectly ordered crystals, without zero-point energy, spin–orbit coupling, a Hubbard U or long-range dispersion forces.", "caveats": ["The moments on uranium are the spins alone, without the orbital moment, which opposes the spin and is usually as large or larger. The real moments on uranium, and their order, may be quite different, and in many such metals they vanish.", "Spin–orbit coupling, which is left out, splits the 5f bands of uranium, and DFT can miss strong correlation in them, so the real states at the Fermi level may be quite different."]}, "notes": ["The moments on uranium are the spins alone, without the orbital moment, which opposes the spin and is usually as large or larger. The real moments on uranium, and their order, may be quite different, and in many such metals they vanish.", "Uranium has no stable isotope, so this crystal is radioactive."], "caution": "Some of these results are doubtful; see the notes after them.", "values": {"volume_Å3_per_atom": 14.43, "density_g_per_cm3": 14.5, "formation_energy_eV_per_atom": -1.284, "band_gap_eV": 0.0, "magnetic_order": "ferromagnetic", "net_spin_moment_μB_per_formula_unit": 1.29, "largest_atomic_spin_moment_μB": 1.05}, "structure": {"cell": {"a": 4.869}, "sites": [["U", "4a", 0, 0, 0], ["N", "4b", 0.5, 0.5, 0.5]], "relaxed_in": "PBE", "starting_structure": "a measured one from the Crystallography Open Database", "before_relaxation": {"space_group": "Fm-3m", "cell": {"a": 4.89}, "sites": [["U", "4a", 0, 0, 0], ["N", "4b", 0.5, 0.5, 0.5]]}}, "measured": ["Measured at an unlisted temperature: a = 4.890 Å (Monatshefte für Chemie 110, 1109, 1979; COD 1537957). The relaxed volume is 1.3% smaller."], "notes_on_the_results": {"notes": ["Relaxed UN: space group Fm-3m, 2 atoms in the primitive cell, 14.43 Å³ per atom, 14.50 g/cm³", "Neighbours: U has 6 N at 2.43 Å and 12 U at 3.44 Å [UN₆ octahedron]. N has 6 U at 2.43 Å.", "Formation energy: −1.284 eV per atom, from α-U (space group Cmcm) and N₂ molecules.", "Magnetism: ferromagnetic, with a net moment of 1.29 μB per formula unit (μ₀M = 0.520 T). The pairs that N bridges at over 140° are U–N–U at 4.87 Å (180°). The moments within atomic spheres, whose radii are about 0.4 of each atom's shortest bond and so grow with it, are U 1.05, N −0.06 μB.", "This is the lowest state found from 15 collinear starts. On the structure relaxed from parallel spins, rougher runs with fewer k-points give the states these energies in meV per U, by the share of U–U pairs that are opposed: parallel, 0; 1/3 at 3.44 Å and 1/3 at 4.87 Å, +17.3; 1/4 at 3.44 Å and half at 4.87 Å, +18.5; half at 3.44 Å and all at 4.87 Å, +40. With each relaxed and with the full k-points, the best other state of short period lies 38 meV per U higher. An order that turns over less often, as with two layers up and two down, or unevenly, as with one spin in four, lies closer to parallel spins, at +16.8 meV per U with the full k-points, but isn't counted as the best other state. At least one more order whose period is longer than the shortest in its direction lies closer too, and isn't counted either. The list leaves out further states, from +41 up.", "The fillings of the 5f orbitals in these states weren't compared, so some of the difference between them may not be a coupling of the spins. A test from parallel spins can end in the filling that they have here, and so can't rule that out.", "Band gap (PBE): none, so it is a metal. The density of states at the Fermi level, averaged over about 0.1 eV, is 1.91 per eV per atom. Its spin polarisation is 65%, in favour of the majority spin. Spin–orbit coupling, which is left out, splits the 5f bands of uranium, and DFT can miss strong correlation in them, so the real states at the Fermi level may be quite different."]}, "run_times": {"this_calculation": ["PBE single point, 18 runs: from 1 s (2 atoms, 7×7×7 k-mesh, spin-polarised) to 8 s (8 atoms, 432 k-points, spin-polarised, light settings) on 4 vCPUs (AMD EPYC), summing to 56 s.", "PBE single point, 2 runs (8 atoms, 2,000 k-points, spin-polarised): 11 to 20 s each on 16 vCPUs (AMD EPYC).", "PBE relaxation, 5 runs (spin-polarised): from 12 s (2 atoms, 15×15×15 k-mesh, 6 steps) to 31 s (4 atoms, 864 k-points, 6 steps) on 4 vCPUs (AMD EPYC), summing to 1.7 min.", "PBE relaxation, 2 runs (spin-polarised): 22 s (4 atoms, 4,000 k-points, 4 steps) and 39 s (8 atoms, 432 k-points, 6 steps) on 16 vCPUs (AMD EPYC).", "PBE single point with band energies (2 atoms, 20×20×20 k-mesh, bands at 232 k-points, spin-polarised): 6 s on 4 vCPUs (AMD EPYC).", "Together these used 35 vCPU-minutes."]}}